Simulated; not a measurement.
{"formula": "Mg2V2O7", "space_group": "P2_1/c", "property": "point defect", "of": {"defect": "interstitial H"}, "method": {"name": "r²SCAN supercell at one k-point, searched from several starting structures in PBEsol, corrected for its size, and set against HSE06's band edges", "program": "VASP 6.6.1, with our DFT code for the band edges and the permittivity, and pydefect 0.10.1 for the correction"}, "notes": ["Charges from +1 to −1 were calculated, in a supercell of 88 atoms whose images lie 10.5 Å apart. There, at one mean-value k-point, away from Γ, VASP relaxed eleven defect structures with PBEsol, and then, with r²SCAN, the best at each charge that the defect held. A relaxation stops, often at its first step in the second functional, once it is predicted to gain under 4 meV more in the first or 8 meV in the second, and that gain is counted. One that runs out of steps may have up to 50 meV left. The size correction (after Kumagai and Oba) uses a static permittivity of 7.2 to 9.2 by axis.", "Only its likeliest places were calculated, so a lower one may have been missed. Only the nearest neighbours are listed, so longer bonds may be left out. In such a compound of V, HSE06's gap may be too wide as well as too narrow, and the levels' depths err with it. The edges' error also passes into the formation energies of charged states, and of those with a shallow or localised carrier.", "The remaining notes are on the crystal's structure and ground state.", "In our tests on thirteen oxides of pentavalent V, the gap in r²SCAN was from 13% narrower than the measured one to 30% wider, and more often wider."], "structure": {"cell": {"a": 6.602, "b": 8.388, "c": 9.457, "beta": 100.71}, "sites": [["Mg", "4e", 0.1469, 0.1215, 0.4637], ["Mg", "4e", 0.3077, 0.1105, 0.1811], ["V", "4e", 0.1931, 0.02, 0.8143], ["V", "4e", 0.3595, 0.7419, 0.0308], ["O", "4e", 0.0288, 0.0781, 0.2472], ["O", "4e", 0.149, 0.6216, 0.9956], ["O", "4e", 0.1718, 0.1309, 0.9598], ["O", "4e", 0.2519, 0.1406, 0.6845], ["O", "4e", 0.3226, 0.6278, 0.652], ["O", "4e", 0.3917, 0.6297, 0.3767], ["O", "4e", 0.4295, 0.1307, 0.399]], "relaxed_in": "r²SCAN", "starting_structure": "a measured one from the Crystallography Open Database"}, "values": {"host_band_gap_eV": 4.78, "stable_charges": [1, 0], "transition_levels": [{"charges": "+1/0", "above_valence_band_eV": 2.85, "below_conduction_band_eV": 1.93}], "formation_energy_with_fermi_level_at_valence_band_top_eV": {"+1": -2.21, "0": 0.64, "-1": 6.11}, "formation_energy_with_fermi_level_in_mid_gap_eV": 0.18, "growth_for_these_energies": {"favours_the_defect": "most", "chemical_potentials_from_elements_at_0_K_eV": {"H": -0.71}, "in_equilibrium_with": ["H₂ gas at 1000 K and 1 bar"]}, "unpaired_electrons": {"+1": 0, "0": 1}, "capture_of_a_carrier": {"charge_before": 0, "captures": "hole", "zero_phonon_line_eV": 2.85, "relaxation_energy_eV": 0.89, "mean_phonon_energy_meV": 89, "huang_rhys_factor": 10.0, "classical_barrier_to_nonradiative_capture_eV": 1.09, "emission_peak_if_radiative_eV": 1.96, "emission_width_at_300_K_eV": 0.68}}, "ground_state": {"method": "r²SCAN", "program": "our DFT code", "energy_above_hull_meV_per_atom": 0, "magnetic_order": "none"}, "notes_on_the_results": {"notes": ["Aligned by the mean electrostatic potential, HSE06's valence-band top lies 0.71 eV below r²SCAN's, and its conduction-band bottom 0.55 eV above r²SCAN's, whose gap is 3.52 eV with the supercell's settings. Unless it is said below, a deep level stays put while those edges move, so its depth changes by that edge's shift.", "At a charge of +1, it has 1 O at 1.04 Å. At a charge of 0, with one unpaired electron and 85% of the atoms' spin on one V, it has 1 O at 0.99 Å.", "At a charge of −1 it or the atoms near it can rearrange, but the best such structure that was found misses being stable by 0.68 eV where it comes nearest: it has 1 V at 1.61 Å.", "At a charge of 0 the defect can capture a hole from the valence-band top, which frees 2.85 eV. The atoms then move, by 2.6 amu^½ Å in mass-weighted distance, and give 0.89 eV to phonons, so the emission peaks at 1.96 eV. Of that relaxation, 0.29 eV is the correction for the cell's size, mostly for the ions' polarisation beyond it. The motion and its forces are only those within the cell. By the forces that set off that motion, the phonons' mean energy is 89 meV, and so the Huang–Rhys factor is 10. That makes the band 0.66 eV wide at half its height in the cold, and 0.68 eV at 300 K. The two states' parabolas cross 1.1 eV up, which is the classical barrier to capture without light. Any error in HSE06's gap passes into these energies. Stiff modes rule the phonons' mean energy, so the Huang–Rhys factor is a lower bound. The hole is taken from its band's edge, though by this method it first traps itself in this crystal, by 0.53 eV, which would lower the zero-phonon line by as much. In our tests in GaN, this method's emission peaks were 0.15 to 0.9 eV too low.", "H₂ is taken as no richer than at 1000 K and 1 bar, and all else is at 0 K. Steam and hydrogen's other gaseous compounds are counted only as solids at 0 K, so in a crystal that hydrogen reduces easily the true formation energy is higher. With the Fermi level less than 2.21 eV above the valence-band top its energy is below zero, so it would form until it had pushed the Fermi level back."], "on_the_method": {"known_error": "This sort of defect wasn't checked systematically, but donors' levels deeper than 0.1 eV were 0.4 eV from measured ones on average, and anion vacancies' 0.6 eV; formation energies were 0.5 eV off for Schottky and Frenkel pairs, nearly all in halides, and a like calculation of neutral oxygen vacancies was 0.8 eV off."}}, "run_times": {"this_property": ["Our DFT code, r²SCAN single point (44 atoms, 24 k-points): 8 s on 16 vCPUs (AMD EPYC).", "Our DFT code, HSE06 single point with band energies (44 atoms, 12 k-points, bands at 3 k-points): 3.8 min on 16 vCPUs (AMD EPYC).", "Our DFT code, r²SCAN single point with band energies (44 atoms, 36 k-points, bands at 4 k-points): 12 s on 16 vCPUs (AMD EPYC).", "Our DFT code, r²SCAN DFPT Γ-point phonons, permittivity and Born charges with their ground state (44 atoms, 24 k-points, further k-points of its own for the field's response): 3.5 min on 16 vCPUs (AMD EPYC).", "pydefect, finite-size charge corrections, 13 runs: 2 to 3 s each on 4 vCPUs, summing to 29 s.", "Its runs, timed or not, include those on the perfect crystal, and any on an element, but not those behind its hull of competing phases."]}}